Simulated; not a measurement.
{"formula": "FeNi3Pd4", "space_group": "C2/m", "property": "orbital make-up of the electronic states", "method": {"name": "r²SCAN, with Löwdin's projections of the states", "program": "our DFT code", "known_error": "In our tests on 61 crystals, our DFT code and VASP agreed within 0.05 eV on a centre and 1 point on a share nine times in ten, but another choice of orbitals often changes a share by 10 to 60% of itself, and typically moves a centre by 0.1 eV, or by 0.3 for an early metal's d and 0.7 for a metal's p."}, "notes": ["Our DFT code projects the states on free atoms' orbitals, made orthogonal by Löwdin's method, and our own script averages over energy, so counts and shares are approximate.", "A shell's centre is the mean energy of the middle 80% of its filled states, over all its element's atoms, and its marks are the means around their 10% and 90% points. Its count includes its share of the bonds, so a formally empty shell has one too.", "Energies are from the Fermi level, and states are counted down to −12 eV. A shell may have gaps between its marks, so its centre is a mean and needn't be a level. Weight in a distant band can pull a mark far out, and the centre too.", "Densities of states are of both spins, and are converged to about 5%, except beside narrow peaks and in dips. Those at the Fermi level are averaged over about 0.1 eV, so beside a steep edge they take in its tail.", "The rest of the states lies in shells that aren't named, such as most elements' outer s, or in no orbital, as between the atoms. Most metals' empty p shells aren't projected on, so their neighbours' counts and shares take in part of that weight.", "The remaining notes are on the crystal's structure and ground state.", "r²SCAN puts the magnetic metals Cr, Fe and Co too low in energy beside many of their compounds, so one that has been made can seem unstable, most of all where that element is among its competing phases.", "r²SCAN can give a metal moments that are too large, or that the real one lacks, and can choose the wrong order."], "values": {"filled_shells": {"Fe 3d": {"electrons_per_atom": 6.4, "centre_eV": -3.79, "lower_mark_eV": -5.5, "upper_mark_eV": -1.1}, "Ni 3d": {"electrons_per_atom": 8.8, "centre_eV": -1.91, "lower_mark_eV": -4.0, "upper_mark_eV": -0.6}, "Pd 4d": {"electrons_per_atom": 9.3, "centre_eV": -3.36, "lower_mark_eV": -5.3, "upper_mark_eV": -1.2}}, "states_at_the_fermi_level_per_eV_per_atom": 0.91, "mean_states_per_eV_per_atom_in_ranges_from_the_fermi_level": {"−1.5 to 0 eV": 1.53, "−0.3 to 0 eV": 0.91, "0 to 0.3 eV": 0.84, "0 to 1.5 eV": 0.73}, "shares_at_the_fermi_level_percent": {"Ni 3d": 54, "Pd 4d": 27, "Fe 3d": 7, "the rest": 12}, "states_at_the_fermi_level_per_eV_per_atom_of_its_element": {"Fe 3d": 0.52, "Ni 3d": 1.3, "Pd 4d": 0.5}}, "structure": {"cell": {"a": 8.157, "b": 3.818, "c": 7.629, "beta": 117.99}, "sites": [["Fe", "2a", 0, 0, 0], ["Ni", "2c", 0, 0, 0.5], ["Ni", "4i", 0.4987, 0, 0.7491], ["Pd", "4i", 0.2492, 0, 0.875], ["Pd", "4i", 0.2491, 0, 0.3755]], "relaxed_in": "r²SCAN", "starting_structure": "a calculated one from the Alexandria database"}, "ground_state": {"method": "r²SCAN", "program": "our DFT code", "energy_above_hull_meV_per_atom": 68, "magnetic_order": "ferromagnetic"}, "notes_on_the_results": {"notes": ["Within 1.5 eV of the Fermi level the density of states, per eV and atom and averaged over about 0.1 eV, is highest (2.50) at −1.15 eV. Within 1.5 eV of the Fermi level it is lowest (0.35) at the upper end of that range."]}, "run_times": {"this_property": ["Our DFT code, r²SCAN single point with density of states (8 atoms, 11×11×11 k-mesh, 19×19×19 k-mesh for the density of states, spin-polarised): 4.3 min on 16 vCPUs (AMD EPYC)."]}}